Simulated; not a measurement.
{"series": "recombinative desorption, as the site's atoms change (reaction: F* + H* → HF(g); crystal: Ge; face: (001)-2×1; cover of the other sites: Cl; site: the two atoms of one dimer)", "what_changes": "the site's atoms", "about": "These values are gathered from the members' own records, and the series may have further members that aren't given here. A pair of members is compared in the methods that have both. The methods disagree on it if two put it in opposite orders, each by more than any stated margin, and it's otherwise too close to tell if one is within that margin. Signs are counted likewise. A percentage is null where the mean size is within the margin. Agreement between methods doesn't show that they're right.", "quantities": [{"quantity": "the barrier from the lowest earlier minimum on the surface to the saddle, in eV", "methods_and_checks": ["Plane-wave PAW DFT on slabs in the DFT code, with no zero-point terms. A learned potential proposed the structures, r²SCAN+rVV10 converged them, and any other method is a single point on those. This sort of step missed our check against measurements. Against 6 measured barriers to the desorption of H₂ from Si, Ge and diamond, and of HCl and HBr from Ge, with zero-point terms added and the lowest of our mechanisms for each, r²SCAN+rVV10 was off by 0.33 eV on average (15% of their mean size), and too high in 4. On the same structures the error was 0.34 eV (15%) in HSE06-D3(BJ), 0.43 eV (19%) in rev-vdW-DF2, 0.49 eV (21%) in RPBE. Of 8 differences over 0.3 eV between those cases, r²SCAN+rVV10 had the right sign in 8, and was off by 0.63 eV (39%) on average. Most of the references rest on desorption peaks with an assumed prefactor, and are uncertain by about 15%. The largest misses, on diamond, are each for one mechanism. RPBE has no dispersion term, so can put a state that dispersion binds, as it does a large adsorbed molecule, far too high. The methods' agreement is therefore also counted without it. A value “on a cluster” is a hybrid's on the slab, corrected to the named method on a cluster that is cut from it, and so isn't independent of that hybrid's."], "members": [{"member": "at the two atoms of one dimer (Ge–F and Ge–H)", "r²SCAN+rVV10": 1.71, "HSE06-D3(BJ)": 1.76, "rev-vdW-DF2": 1.47, "RPBE": 1.56, "ωB97M-V on a cluster": 1.9}, {"member": "at the two atoms of one dimer (Ge–F and Sn–H)", "r²SCAN+rVV10": 1.6, "HSE06-D3(BJ)": 1.67, "rev-vdW-DF2": 1.38, "RPBE": 1.51, "ωB97M-V on a cluster": 1.85}], "agreement": {"margin": 0.03, "all methods but RPBE and ωB97M-V on a cluster": {"on_each_member's_sign": {"agree": 2, "disagree": 0}, "on_each_pair's_order": {"agree": 1, "disagree": 0}}, "all methods": {"on_each_member's_sign": {"agree": 2, "disagree": 0}, "on_each_pair's_order": {"agree": 1, "disagree": 0}}, "HSE06-D3(BJ) against r²SCAN+rVV10": {"on_each_member's_sign": {"agree": 2, "disagree": 0}, "on_each_pair's_order": {"agree": 1, "disagree": 0}, "mean_difference": 0.06, "mean_absolute_difference_as_percent_of_the_mean_size": 3.6, "mean_absolute_difference_in_changes_between_members_as_percent_of_their_mean_size": 18.2}, "rev-vdW-DF2 against r²SCAN+rVV10": {"on_each_member's_sign": {"agree": 2, "disagree": 0}, "on_each_pair's_order": {"agree": 1, "disagree": 0}, "mean_difference": -0.23, "mean_absolute_difference_as_percent_of_the_mean_size": 13.9, "mean_absolute_difference_in_changes_between_members_as_percent_of_their_mean_size": 18.2}, "RPBE against r²SCAN+rVV10": {"on_each_member's_sign": {"agree": 2, "disagree": 0}, "on_each_pair's_order": {"agree": 1, "disagree": 0}, "mean_difference": -0.12, "mean_absolute_difference_as_percent_of_the_mean_size": 7.3, "mean_absolute_difference_in_changes_between_members_as_percent_of_their_mean_size": 54.5}, "ωB97M-V on a cluster against r²SCAN+rVV10": {"on_each_member's_sign": {"agree": 2, "disagree": 0}, "on_each_pair's_order": {"agree": 1, "disagree": 0}, "mean_difference": 0.22, "mean_absolute_difference_as_percent_of_the_mean_size": 13.3, "mean_absolute_difference_in_changes_between_members_as_percent_of_their_mean_size": 54.5}}}, {"quantity": "the largest rise on the whole way from the reactants to the products, any desorption included, in eV", "methods_and_checks": ["Plane-wave PAW DFT on slabs in the DFT code, with no zero-point terms. A learned potential proposed the structures, r²SCAN+rVV10 converged them, and any other method is a single point on those. This sort of step missed our check against measurements. Against 6 measured barriers to the desorption of H₂ from Si, Ge and diamond, and of HCl and HBr from Ge, with zero-point terms added and the lowest of our mechanisms for each, r²SCAN+rVV10 was off by 0.33 eV on average (15% of their mean size), and too high in 4. On the same structures the error was 0.34 eV (15%) in HSE06-D3(BJ), 0.43 eV (19%) in rev-vdW-DF2, 0.49 eV (21%) in RPBE. Of 8 differences over 0.3 eV between those cases, r²SCAN+rVV10 had the right sign in 8, and was off by 0.63 eV (39%) on average. Most of the references rest on desorption peaks with an assumed prefactor, and are uncertain by about 15%. The largest misses, on diamond, are each for one mechanism. RPBE has no dispersion term, so can put a state that dispersion binds, as it does a large adsorbed molecule, far too high. The methods' agreement is therefore also counted without it. A value “on a cluster” is a hybrid's on the slab, corrected to the named method on a cluster that is cut from it, and so isn't independent of that hybrid's."], "members": [{"member": "at the two atoms of one dimer (Ge–F and Ge–H)", "r²SCAN+rVV10": 1.71, "HSE06-D3(BJ)": 1.76, "rev-vdW-DF2": 1.47, "RPBE": 1.56, "ωB97M-V on a cluster": 1.9}, {"member": "at the two atoms of one dimer (Ge–F and Sn–H)", "r²SCAN+rVV10": 1.6, "HSE06-D3(BJ)": 1.67, "rev-vdW-DF2": 1.38, "RPBE": 1.51, "ωB97M-V on a cluster": 1.85}], "agreement": {"margin": 0.03, "all methods but RPBE and ωB97M-V on a cluster": {"on_each_member's_sign": {"agree": 2, "disagree": 0}, "on_each_pair's_order": {"agree": 1, "disagree": 0}}, "all methods": {"on_each_member's_sign": {"agree": 2, "disagree": 0}, "on_each_pair's_order": {"agree": 1, "disagree": 0}}, "HSE06-D3(BJ) against r²SCAN+rVV10": {"on_each_member's_sign": {"agree": 2, "disagree": 0}, "on_each_pair's_order": {"agree": 1, "disagree": 0}, "mean_difference": 0.06, "mean_absolute_difference_as_percent_of_the_mean_size": 3.6, "mean_absolute_difference_in_changes_between_members_as_percent_of_their_mean_size": 18.2}, "rev-vdW-DF2 against r²SCAN+rVV10": {"on_each_member's_sign": {"agree": 2, "disagree": 0}, "on_each_pair's_order": {"agree": 1, "disagree": 0}, "mean_difference": -0.23, "mean_absolute_difference_as_percent_of_the_mean_size": 13.9, "mean_absolute_difference_in_changes_between_members_as_percent_of_their_mean_size": 18.2}, "RPBE against r²SCAN+rVV10": {"on_each_member's_sign": {"agree": 2, "disagree": 0}, "on_each_pair's_order": {"agree": 1, "disagree": 0}, "mean_difference": -0.12, "mean_absolute_difference_as_percent_of_the_mean_size": 7.3, "mean_absolute_difference_in_changes_between_members_as_percent_of_their_mean_size": 54.5}, "ωB97M-V on a cluster against r²SCAN+rVV10": {"on_each_member's_sign": {"agree": 2, "disagree": 0}, "on_each_pair's_order": {"agree": 1, "disagree": 0}, "mean_difference": 0.22, "mean_absolute_difference_as_percent_of_the_mean_size": 13.3, "mean_absolute_difference_in_changes_between_members_as_percent_of_their_mean_size": 54.5}}}, {"quantity": "the reaction energy, in eV", "methods_and_checks": ["Plane-wave PAW DFT on slabs in the DFT code, with no zero-point terms. A learned potential proposed the structures, r²SCAN+rVV10 converged them, and any other method is a single point on those. This sort of step missed our check against measurements. Against 6 measured barriers to the desorption of H₂ from Si, Ge and diamond, and of HCl and HBr from Ge, with zero-point terms added and the lowest of our mechanisms for each, r²SCAN+rVV10 was off by 0.33 eV on average (15% of their mean size), and too high in 4. On the same structures the error was 0.34 eV (15%) in HSE06-D3(BJ), 0.43 eV (19%) in rev-vdW-DF2, 0.49 eV (21%) in RPBE. Of 8 differences over 0.3 eV between those cases, r²SCAN+rVV10 had the right sign in 8, and was off by 0.63 eV (39%) on average. Most of the references rest on desorption peaks with an assumed prefactor, and are uncertain by about 15%. The largest misses, on diamond, are each for one mechanism. RPBE has no dispersion term, so can put a state that dispersion binds, as it does a large adsorbed molecule, far too high. The methods' agreement is therefore also counted without it. A value “on a cluster” is a hybrid's on the slab, corrected to the named method on a cluster that is cut from it, and so isn't independent of that hybrid's."], "members": [{"member": "at the two atoms of one dimer (Ge–F and Ge–H)", "r²SCAN+rVV10": 1.65, "HSE06-D3(BJ)": 1.44, "rev-vdW-DF2": 1.19, "RPBE": 0.98, "ωB97M-V on a cluster": 1.6}, {"member": "at the two atoms of one dimer (Ge–F and Sn–H)", "r²SCAN+rVV10": 1.2, "HSE06-D3(BJ)": 1.0, "rev-vdW-DF2": 0.75, "RPBE": 0.53, "ωB97M-V on a cluster": 1.19}], "agreement": {"margin": 0.03, "all methods but RPBE and ωB97M-V on a cluster": {"on_each_member's_sign": {"agree": 2, "disagree": 0}, "on_each_pair's_order": {"agree": 1, "disagree": 0}}, "all methods": {"on_each_member's_sign": {"agree": 2, "disagree": 0}, "on_each_pair's_order": {"agree": 1, "disagree": 0}}, "HSE06-D3(BJ) against r²SCAN+rVV10": {"on_each_member's_sign": {"agree": 2, "disagree": 0}, "on_each_pair's_order": {"agree": 1, "disagree": 0}, "mean_difference": -0.205, "mean_absolute_difference_as_percent_of_the_mean_size": 14.4, "mean_absolute_difference_in_changes_between_members_as_percent_of_their_mean_size": 2.2}, "rev-vdW-DF2 against r²SCAN+rVV10": {"on_each_member's_sign": {"agree": 2, "disagree": 0}, "on_each_pair's_order": {"agree": 1, "disagree": 0}, "mean_difference": -0.455, "mean_absolute_difference_as_percent_of_the_mean_size": 31.9, "mean_absolute_difference_in_changes_between_members_as_percent_of_their_mean_size": 2.2}, "RPBE against r²SCAN+rVV10": {"on_each_member's_sign": {"agree": 2, "disagree": 0}, "on_each_pair's_order": {"agree": 1, "disagree": 0}, "mean_difference": -0.67, "mean_absolute_difference_as_percent_of_the_mean_size": 47.0, "mean_absolute_difference_in_changes_between_members_as_percent_of_their_mean_size": 0.0}, "ωB97M-V on a cluster against r²SCAN+rVV10": {"on_each_member's_sign": {"agree": 2, "disagree": 0}, "on_each_pair's_order": {"agree": 1, "disagree": 0}, "mean_difference": -0.03, "mean_absolute_difference_as_percent_of_the_mean_size": 2.1, "mean_absolute_difference_in_changes_between_members_as_percent_of_their_mean_size": 8.9}}}]}